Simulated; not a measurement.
{"formula": "CaSi2O5", "space_group": "C2/c", "property": "the elastic constants, and the bulk, shear and Young's moduli", "method": {"name": "small strains, starting from the crystal as relaxed in optB88-vdW", "program": "VASP 6.6.1", "run_in": "optB88-vdW", "as_run": ["VASP strained the relaxed crystal, in optB88-vdW."], "by_quantity": ["bulk modulus: optB88-vdW, Hill's mean"], "in_general": "The cell is strained slightly along each independent direction, its atoms are relaxed, and the elastic constants are read from the stresses, in the ground state's own method and magnetic order. The moduli are Hill's means for a dense polycrystal at 0 K. They say how a perfect crystal gives at first, and nothing of when it yields or breaks. Our DFT code, VASP or ABINIT gives the forces and stresses, and our own scripts fit the constants to them. Outside our DFT code they also relax the atoms, and they correct VASP's stress for its cutoff."}, "notes": ["VASP strained the relaxed crystal, in optB88-vdW."], "caution": "Some of these results are doubtful; see the notes after them.", "values": {"bulk_modulus_in_GPa": 169, "shear_modulus_in_GPa": 64, "Young's_modulus_in_GPa": 171}, "structure": {"cell": {"a": 6.379, "b": 8.451, "c": 6.59, "beta": 113.21}, "sites": [["Ca", "4e", 0, 0.329, 0.25], ["Si", "4a", 0, 0, 0], ["Si", "4e", 0, 0.6855, 0.25], ["O", "4e", 0, 0.0608, 0.25], ["O", "8f", 0.0974, 0.2007, 0.6039], ["O", "8f", 0.1964, 0.4338, 0.9153]], "relaxed_in": "optB88-vdW", "starting_structure": "a guess that was made from an entry of the Crystallography Open Database, and that a learned potential may have relaxed"}, "notes_on_the_results": {"notes": ["Elastic constants in GPa (atoms relaxed under strains of about 1%, x along a and y in the plane of a and b): C₁₁ = 258, C₁₂ = 86.4, C₁₃ = 89.6, C₂₂ = 387, C₂₃ = 110, C₃₃ = 355, C₄₄ = 23.0, C₅₅ = 106, C₆₆ = 88.5, C₁₅ = 47.8, C₂₅ = 10.4, C₃₅ = −7.0, C₄₆ = 31.3.", "A polycrystal, by Hill's mean: bulk modulus 169 GPa, shear modulus 64.3 GPa, Young's modulus 171 GPa, Poisson's ratio 0.33. The crystal is so anisotropic that the mean is only a rough guide, since Reuss's and Voigt's bounds put the shear modulus between 37.3 and 91.2 GPa."]}, "run_times": {"this_calculation": ["The learned potential PET-OMat, finite-difference Hessian to precondition DFT's relaxation, 9 runs (16 atoms): 9 to 17 s each on 4 vCPUs, summing to 1.9 min.", "VASP, optB88-vdW relaxation in a fixed cell for the elastic constants, 9 runs (16 atoms, 120 k-points): from 84 s (2 steps) to 3.9 min (4 steps) on 32 vCPUs, summing to 23 min.", "Together these used 12 vCPU-hours."]}}